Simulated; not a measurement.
{"formula": "Ge2B2O5", "space_group": "P1", "property": "spin–orbit splittings at the band edges", "method": {"name": "r²SCAN with spin–orbit coupling", "program": "dft", "known_error": "In our tests on 11 semiconductors with no atom heavier than tellurium, r²SCAN's split-off energies were typically 5% under the measured ones (in Carrier and Wei, arXiv:cond-mat/0403409), while its gaps are usually too narrow, and its spin splittings have had only one test against measurement (Sakano et al., arXiv:1205.3005)."}, "notes": ["The bands, and so the gap, were made self-consistent with spin–orbit coupling, with no atom moved.", "Coordinates of k are in the reciprocal axes of the conventional cell.", "The remaining notes are on the crystal's structure and ground state.", "The gap in r²SCAN is typically 20 to 30% too narrow, by our tests."], "values": {"r²SCAN_gap_without_the_coupling_eV": 3.62, "r²SCAN_gap_with_the_coupling_eV": 3.61, "valence_top_at": "near k = (0.29, 0, 0.37)", "conduction_bottom_at": "zone-boundary point k = (0, 0.5, 0)", "valence_spin_splitting_meV": 2, "conduction_spin_splitting_meV": 0, "conduction_spin_splitting_coefficient_α_eV_Å": "under 0.05"}, "structure": {"cell": {"a": 6.598, "b": 7.088, "c": 7.686, "alpha": 76.7, "beta": 77.34, "gamma": 72.99}, "sites": [["Ge", "1a", 0, 0, 0], ["Ge", "1a", 0.0089, 0.0048, 0.5608], ["Ge", "1a", 0.1964, 0.4767, 0.3283], ["Ge", "1a", 0.5742, 0.9686, 0.8607], ["Ge", "1a", 0.6972, 0.4609, 0.6096], ["Ge", "1a", 0.7679, 0.4244, 0.1838], ["B", "1a", 0.0496, 0.6087, 0.7993], ["B", "1a", 0.1962, 0.2749, 0.699], ["B", "1a", 0.2046, 0.3166, 0.0078], ["B", "1a", 0.5095, 0.8182, 0.4039], ["B", "1a", 0.5388, 0.1186, 0.1699], ["B", "1a", 0.5529, 0.1175, 0.4889], ["O", "1a", 0.0129, 0.235, 0.0799], ["O", "1a", 0.0551, 0.1361, 0.7403], ["O", "1a", 0.0743, 0.4855, 0.6781], ["O", "1a", 0.1238, 0.5327, 0.96], ["O", "1a", 0.3227, 0.229, 0.8467], ["O", "1a", 0.3331, 0.2558, 0.521], ["O", "1a", 0.3383, 0.2793, 0.1468], ["O", "1a", 0.4924, 0.9245, 0.2339], ["O", "1a", 0.5086, 0.62, 0.4498], ["O", "1a", 0.542, 0.9111, 0.531], ["O", "1a", 0.6438, 0.1731, 0.2977], ["O", "1a", 0.6868, 0.1083, 0.9946], ["O", "1a", 0.686, 0.139, 0.6125], ["O", "1a", 0.9134, 0.4036, 0.3877], ["O", "1a", 0.9455, 0.8077, 0.7632]], "relaxed_in": "r²SCAN", "starting_structure": "a guess, made by putting other elements into another crystal's structure, and relaxing or resizing it with learned potentials"}, "ground_state": {"method": "r²SCAN", "program": "dft", "energy_above_hull_meV_per_atom": 100, "magnetic_order": "none"}, "notes_on_the_results": {"notes": ["Without the coupling, neither edge is a threefold level that lies clear of the other bands, so no split-off energy is given.", "Spins at the valence edge: the band's two branches lie 2.3 meV apart. The edge is a valley away from the k-points at which time reversal makes them meet, so it has no linear coefficient.", "Spins at the conduction edge: the band's two branches lie within 1 meV of each other. Near the zone-boundary point k = (0, 0.5, 0) they have no splitting that is linear in k, or one with a coefficient under 0.05 eV Å. The fit gives about 0.030, which is too small to be resolved here."]}, "run_times": {"this_property": ["r²SCAN+SOC single point with band energies (27 atoms, 36 k-points, with a search for the band edges over many further k-points): 95 s on 16 vCPUs (AMD EPYC)."]}}